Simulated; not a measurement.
{"material": "amorphous Na₃₄Al₃₁Si₂₀Mg₁₅ oxide", "nominal_atomic_percent": {"Al": 14.19, "Mg": 6.86, "Na": 15.56, "O": 54.23, "Si": 9.15}, "how_its_cells_were_made": "The learned potential PET-MAD-S 1.6 cooled 6 melts of about 101 atoms (starting temperature 3900 to 4200 K) at 85 to 92 K/ps, with its pressure corrected to DFT's, to 45% of their starting temperature, and then to 300 K in a few ps. VASP, in r²SCAN+rVV10 without spin, then relaxed each glass's atoms and volume at 0 K. Springs kept the hot anions from pairing. So fast a quench leaves more disorder than a real glass has, and the composition may really crystallise or unmix.", "cell": "Number 2 of 6. One cell's values scatter about the glass's.", "atoms_in_the_cell": {"Al": 15, "Mg": 7, "Na": 15, "O": 55, "Si": 9}, "structure": {"method": "A learned potential's quench, last relaxed in r²SCAN+rVV10 by our DFT code.", "cubic_cell_side_angstrom": 11.05, "positions_angstrom": {"Al": [[7.87, 10.88, 6.64], [6.14, 5.59, 1.33], [3.46, 5.27, 4.21], [8.62, 7.6, 0.43], [6.37, 8.6, 7.78], [6.39, 10.47, 3.8], [9.77, 1.92, 9.35], [9.27, 3.72, 4.68], [4.16, 3.45, 5.89], [1.08, 3.51, 6.05], [6.17, 0.32, 9.19], [8.73, 5.65, 2.51], [6.51, 5.07, 4.56], [5.07, 7.84, 5.1], [2.48, 6.23, 9.94]], "Mg": [[8.62, 6.88, 8.73], [7.33, 2.92, 7.3], [9.53, 9.74, 8.74], [2.0, 8.0, 5.07], [5.87, 8.33, 2.22], [5.54, 5.54, 8.41], [0.91, 10.6, 6.71]], "Na": [[3.34, 8.76, 8.17], [8.52, 7.42, 5.82], [0.56, 7.84, 1.02], [10.11, 10.72, 0.8], [10.15, 4.77, 7.62], [10.63, 4.71, 10.96], [5.33, 8.07, 10.44], [3.2, 10.05, 2.42], [4.76, 2.95, 10.28], [4.45, 10.69, 5.89], [3.01, 5.83, 7.12], [4.12, 2.88, 2.32], [2.03, 0.76, 10.83], [0.31, 5.71, 3.57], [7.59, 2.28, 1.35]], "O": [[9.44, 2.52, 7.62], [0.93, 10.26, 2.15], [7.02, 5.18, 2.85], [2.57, 4.1, 5.27], [3.57, 6.85, 4.89], [1.05, 7.06, 9.34], [2.65, 5.11, 2.68], [10.74, 4.32, 5.44], [2.5, 2.16, 8.89], [7.09, 4.44, 0.38], [1.44, 9.93, 4.88], [4.75, 6.71, 2.24], [8.91, 5.14, 9.48], [2.68, 10.88, 7.59], [6.09, 0.6, 2.51], [8.59, 2.69, 10.37], [4.73, 1.19, 8.75], [9.28, 2.01, 4.99], [3.96, 6.55, 9.11], [2.6, 6.75, 0.58], [0.25, 9.28, 8.03], [1.0, 7.91, 3.39], [5.07, 9.68, 1.06], [9.53, 4.23, 3.05], [4.91, 4.17, 4.35], [6.67, 3.89, 8.9], [10.01, 0.29, 9.73], [7.71, 4.15, 5.5], [0.62, 1.77, 6.28], [9.34, 8.8, 1.52], [3.75, 1.86, 6.39], [6.37, 6.72, 5.01], [6.77, 6.99, 8.3], [1.63, 7.47, 6.82], [7.28, 0.93, 7.91], [6.78, 0.07, 5.32], [7.47, 9.19, 3.23], [9.03, 7.08, 3.58], [10.11, 6.97, 7.48], [1.33, 4.16, 7.66], [3.93, 1.06, 1.02], [10.02, 9.56, 3.93], [2.13, 4.51, 10.12], [9.51, 6.2, 1.05], [9.69, 0.07, 6.66], [6.92, 7.19, 0.88], [0.17, 2.86, 9.74], [4.54, 4.75, 0.84], [5.82, 9.68, 9.02], [5.02, 9.26, 3.95], [6.34, 0.76, 10.91], [8.98, 8.29, 9.96], [4.86, 4.45, 7.02], [5.03, 8.62, 6.64], [7.94, 9.25, 7.26]], "Si": [[0.58, 9.5, 3.52], [8.98, 8.63, 3.09], [10.03, 1.62, 6.35], [1.52, 3.44, 9.09], [3.41, 1.23, 7.88], [7.83, 4.09, 10.04], [3.54, 5.86, 1.53], [5.33, 0.23, 1.05], [0.46, 7.67, 7.91]]}}, "density": {"method": "The volume that VASP's r²SCAN+rVV10 gave after the learned potential's quench.", "known_error": "It was 4% from the measured density (root mean square) in 45 oxide glasses and dense films.", "g_per_cm3": 2.53}, "thermal_conductivity": {"method": "Calculated by the harmonic theory of Allen and Feldman, in r²SCAN+rVV10 without spin, by our plane-wave PAW DFT code. That relaxed the cell's atoms again at its volume, to 0.003 eV/Å, and found its force constants by perturbation theory, at 500 eV and Γ. They were interpolated to 4×4×4 wavevectors, with the long-ranged forces of the Born charges. A mode's diffusivity sums its couplings to the others by the heat flux, and we gave that sum's delta function a Gaussian's standard deviation of 1.2 meV, which is four spacings of the lower half of the modes. The modes have Bose–Einstein statistics, and the structure is frozen at every temperature. Anharmonicity, the long free paths of sound waves, any electrons' heat and a film's interfaces are left out.", "known_error": "It usually reads low, and it failed its check on films. For about 55 bulk oxide glasses at room temperature, it gave a median 0.8 of the measured value, and 0.65 to 1.1 for eight in ten. About a quarter of those were measured as diffusivities, which we multiplied by our own heat capacities. For 19 oxide and nitride films the median was 0.8 too, but that range was 0.5 to 1.6, and it predicted the changes between one laboratory's films no better than assuming none. In–Zn and In–Ga–Zn oxides read 0.45 to 0.75, and no oxide of Hf or Zr could be checked. Other temperatures are nearly unchecked, and the cold values can be much lower still, as Si₃N₄'s was at 100 K.", "cautions": ["Some of these results are doubtful; see the notes after them."], "at_300_k_w_per_m_k": 0.921, "along_x_y_and_z_at_300_k_w_per_m_k": [0.944, 0.899, 0.919], "by_temperature_w_per_m_k": {"100 K": 0.481, "150 K": 0.662, "200 K": 0.782, "250 K": 0.863, "300 K": 0.921, "400 K": 0.994, "500 K": 1.04, "600 K": 1.06}, "notes_on_the_results": {"cautions": ["In this cell, some interpolated modes away from Γ are imaginary, and are left out."]}}, "dielectric_response": {"method": "Perturbation theory in r²SCAN+rVV10 by our DFT code, on a shifted 2×2×2 mesh, with the ions' part from the harmonic modes at Γ. One soft mode can dominate that part in a cell.", "known_error": "These weren't themselves checked against measurements. In 356 oxide cells both constants were a median 2% above those of a method in VASP, whose static constant erred by about 25% against measured oxides. That one was 1.6 to 1.8 times too high for five of nine films with much La or Zr, and only 0.4 to 0.6 of the four highest measured constants, those of Nb₂O₅, SrTa₂O₆, LaLuO₃ and a bismuth borate.", "electronic_dielectric_constant": 2.38, "static_dielectric_constant": 9.53, "mean_born_charges_e": {"Al": 2.46, "Mg": 1.91, "Na": 1.07, "O": -1.67, "Si": 2.83}}, "run_times": ["r²SCAN+rVV10 relaxation, perturbation theory with a field and Allen–Feldman sums in our DFT code (101 atoms): 631 s on 16 vCPUs (AMD EPYC)."]}